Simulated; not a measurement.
{"formula": "LaV2Al20", "space_group": "Fd-3m", "property": "relaxed structure and ground state", "method": {"name": "r²SCAN+rVV10", "program": "dft", "in_general": "The crystal is relaxed with density functional theory in a plane-wave PAW code, using r²SCAN+rVV10, with spin. That is r²SCAN, a meta-GGA functional, with the nonlocal rVV10 term for dispersion forces. DFT starts from a learned potential's guess (PET-MAD or PET-OMat) where that lies near the starting structure, and from the starting structure too where the guess goes far. A few collinear magnetic orders are tried wherever a moment survives, and the relaxation keeps the starting symmetry unless such an order lowers it. All this is at 0 K, for perfectly ordered crystals, without zero-point energy, spin–orbit coupling or a Hubbard U."}, "structure": {"origin_choice": 2, "cell": {"a": 14.468}, "sites": [["La", "8a", 0.125, 0.125, 0.125], ["V", "16d", 0.5, 0.5, 0.5], ["Al", "16c", 0, 0, 0], ["Al", "48f", 0.4875, 0.125, 0.125], ["Al", "96g", 0.0584, 0.0584, 0.3268]], "relaxed_in": "r²SCAN+rVV10", "starting_structure": "a measured one from the Crystallography Open Database", "before_relaxation": {"space_group": "Fd-3m", "origin_choice": 2, "cell": {"a": 14.623}, "sites": [["La", "8a", 0.125, 0.125, 0.125], ["V", "16d", 0.5, 0.5, 0.5], ["Al", "16c", 0, 0, 0], ["Al", "48f", 0.4871, 0.125, 0.125], ["Al", "96g", 0.0586, 0.0586, 0.3264]]}}, "values": {"volume_Å3_per_atom": 16.46, "density_g_per_cm3": 3.42, "formation_energy_eV_per_atom": -0.22, "cohesive_energy_eV_per_atom": 4.09, "band_gap_eV": 0.0, "magnetic_order": "none"}, "measured": ["Measured at 293 K: a = 14.623 Å (Kangas et al., Journal of Solid State Chemistry, 2012; COD 1562867). The relaxed volume is 3.1% smaller. In the measured cell, the relaxed fractional coordinates put every atom within 0.01 Å of its measured place."], "notes_on_the_results": {"notes": ["Relaxed LaV₂Al₂₀: space group Fd-3m, 46 atoms in the primitive cell, 16.46 Å³ per atom, 3.42 g/cm³", "Neighbours: La has 16 Al (4 at 3.13 and 12 at 3.22 Å). V has 12 Al (6 at 2.56 and 6 at 2.78 Å) [icosahedron]. Al1 has 12 Al at 3.10 Å and 2 La at 3.13 Å. Al2 has 2 V at 2.56 Å and 10 Al (2 at 2.69, 4 at 2.81 and 4 at 2.82 Å). Al3 has 10 Al at 2.69 to 3.10 Å, 1 V at 2.78 Å and 1 La at 3.22 Å.", "Formation energy: −0.220 eV per atom, from double hcp La (space group P6_3/mmc), bcc V (space group Im-3m) and fcc Al (space group Fm-3m).", "Magnetism: no moments. No lower state came from starting with parallel or opposed spins.", "Band gap (r²SCAN+rVV10): none, so it is a metal. The density of states at the Fermi level, averaged over about 0.1 eV, is 0.35 per eV per atom."]}, "run_times": {"this_calculation": ["The learned potential PET-OMat, first guess at the structure, which DFT may not use (46 atoms): 14 s on 4 vCPUs (AMD EPYC).", "r²SCAN+rVV10 single point, 7 runs: from 5 s (46 atoms, 4×4×4 k-mesh, light settings) to 49 s (46 atoms, 4×4×4 k-mesh, spin-polarised, light settings) on 16 vCPUs, summing to 2.7 min.", "r²SCAN+rVV10 relaxation (46 atoms, 4×4×4 k-mesh, 5 steps): 10 s on 16 vCPUs (AMD EPYC).", "r²SCAN+rVV10 single point with band energies (46 atoms, 4×4×4 k-mesh, bands at 32 k-points): 13 s on 16 vCPUs (AMD EPYC).", "Together these used 51 vCPU-minutes."]}}